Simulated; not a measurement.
{"formula": "Sr2Pt7", "space_group": "R-3m", "property": "orbital make-up of the electronic states", "method": {"name": "r²SCAN, with Löwdin's projections of the states", "program": "our DFT code", "known_error": "In our tests on 61 crystals, our DFT code and VASP agreed within 0.05 eV on a centre and 1 point on a share nine times in ten, but another choice of orbitals often changes a share by 10 to 60% of itself, and typically moves a centre by 0.1 eV, or by 0.3 for an early metal's d and 0.7 for a metal's p."}, "notes": ["Our DFT code projects the states on free atoms' orbitals, made orthogonal by Löwdin's method, and our own script averages over energy, so counts and shares are approximate.", "A shell's centre is the mean energy of the middle 80% of its filled states, over all its element's atoms, and its marks are the means around their 10% and 90% points. Its count includes its share of the bonds, so a formally empty shell has one too.", "Energies are from the Fermi level, and states are counted down to −12 eV. A shell may have gaps between its marks, so its centre is a mean and needn't be a level. Weight in a distant band can pull a mark far out, and the centre too.", "Densities of states are of both spins, and are converged to about 5%, except beside narrow peaks and in dips. Those at the Fermi level are averaged over about 0.1 eV, so beside a steep edge they take in its tail.", "The rest of the states lies in shells that aren't named, such as most elements' outer s, or in no orbital, as between the atoms. Most metals' empty p shells aren't projected on, so their neighbours' counts and shares take in part of that weight.", "The empty d shell of Sr is projected on for the shares, and not for the counts.", "The d shell of Sr is wide enough to take in part of the neighbours' states, so its weight at the Fermi level can be too high.", "These states are calculated without spin–orbit coupling, which would split Pt 5d."], "structure": {"cell": {"a": 5.478, "c": 39.66}, "sites": [["Sr", "6c", 0, 0, 0.3513], ["Sr", "6c", 0, 0, 0.4487], ["Pt", "3a", 0, 0, 0], ["Pt", "6c", 0, 0, 0.1124], ["Pt", "6c", 0, 0, 0.2222], ["Pt", "9d", 0.5, 0, 0.5], ["Pt", "18h", 0.166, 0.834, 0.7231]], "relaxed_in": "r²SCAN", "starting_structure": "a calculated one from the Alexandria database"}, "values": {"filled_shells": {"Pt 5d": {"electrons_per_atom": 9.1, "centre_eV": -3.12, "lower_mark_eV": -5.4, "upper_mark_eV": -1.0}}, "states_at_the_fermi_level_per_eV_per_atom": 0.45, "mean_states_per_eV_per_atom_in_ranges_from_the_fermi_level": {"−1.5 to 0 eV": 1.02, "−0.3 to 0 eV": 0.52, "0 to 0.3 eV": 0.51, "0 to 1.5 eV": 0.42}, "shares_at_the_fermi_level_percent": {"Pt 5d": 79, "Sr 4d": 6, "the rest": 15}, "states_at_the_fermi_level_per_eV_per_atom_of_its_element": {"Sr 4d": 0.12, "Pt 5d": 0.46}}, "ground_state": {"method": "r²SCAN", "program": "our DFT code", "energy_above_hull_meV_per_atom": 0, "magnetic_order": "none"}, "notes_on_the_results": {"notes": ["Within 1.5 eV of the Fermi level the density of states, per eV and atom and averaged over about 0.1 eV, is highest (1.72) at −1.35 eV. Within 1.5 eV of the Fermi level it is lowest (0.21) at +1.10 eV."]}, "run_times": {"this_property": ["Our DFT code, r²SCAN single point with density of states, 2 runs (18 atoms, 8×8×8 k-mesh, 14×14×14 k-mesh for the density of states): 3.0 min each on 16 vCPUs (Intel Xeon).", "Of these, the runs added for the analysis of the shells (methods run: r²SCAN) used 48 vCPU-minutes.", "Of these, the runs added for the analysis of the Fermi level (methods run: r²SCAN) used 48 vCPU-minutes.", "A calculation may also rest on runs that weren't added for it."]}}